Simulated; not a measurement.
{"formula": "Sr4PdGa", "space_group": "C2/c", "property": "magnetic moments under pressure", "method": {"name": "r²SCAN, from cells of slightly less and more volume with the shape and atoms relaxed, at 0 K", "program": "dft", "known_error": "In our tests of r²SCAN on three strongly magnetic metals, the net moment's fall with pressure was within 12% of the measured one in two of them, but three times too small in YFe₂, and in 29 crystals whose d ln m/d ln V was 1 or more, another meta-GGA found no magnetic order in half, and typically differed by a factor of two in the rest."}, "caution": "Some of these results are doubtful; see the notes after them.", "values": {"log_moment_slope_with_log_volume": -0.67, "hydrostatic_bulk_modulus_GPa": 22.1}, "structure": {"cell": {"a": 10.026, "b": 14.69, "c": 7.198, "beta": 123.77}, "sites": [["Sr", "8f", 0.124, 0.1786, 0.0904], ["Sr", "8f", 0.205, 0.4434, 0.2692], ["Pd", "4e", 0, 0.005, 0.25], ["Ga", "4e", 0, 0.6357, 0.25]], "relaxed_in": "r²SCAN", "starting_structure": "a calculated one from the Alexandria database"}, "ground_state": {"method": "r²SCAN", "program": "dft", "energy_above_hull_meV_per_atom": 52, "magnetic_order": "ferromagnetic"}, "notes_on_the_results": {"notes": ["With 2% less and more volume (steps of 0.02 in ln V), and the shape and atoms relaxed, in the same magnetic order, the pressure changes by +0.46 and −0.43 GPa, which is a bulk modulus of 22.1 GPa. Each 1% of volume changes a by 0.32%, b by 0.41% and c by 0.40%, and the angles too.", "The integral of the spin density's size, which is 0.12 μB per atom, changes by +1.37% when squeezed and by −1.31% when stretched, so d ln m/d ln V is −0.67. The net moment changes by +0.013 and −0.013 μB per formula unit.", "Its elastic constants didn't settle whether the structure is mechanically stable, and these results are for it with its symmetry kept.", "The remaining notes are on the crystal's structure and ground state.", "DFT often gives a metal weak moments that the real one lacks, so this one's may not be real."]}, "run_times": {"this_property": ["r²SCAN relaxation in a fixed cell, 7 runs (12 atoms, 224 k-points, spin-polarised): from 1.7 min (1 step) to 4.5 min (4 steps) on 16 vCPUs (Intel Xeon), summing to 20 min."]}}